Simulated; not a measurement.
{"formula": "SrAgAl2", "space_group": "Cmcm", "property": "orbital make-up of the electronic states", "method": {"name": "r²SCAN, with Löwdin's projections of the states", "program": "our DFT code", "known_error": "In our tests on 61 crystals, our DFT code and VASP agreed within 0.05 eV on a centre and 1 point on a share nine times in ten, but another choice of orbitals often changes a share by 10 to 60% of itself, and typically moves a centre by 0.1 eV, or by 0.3 for an early metal's d and 0.7 for a metal's p."}, "notes": ["Our DFT code projects the states on free atoms' orbitals, made orthogonal by Löwdin's method, and our own script averages over energy, so counts and shares are approximate.", "A shell's centre is the mean energy of the middle 80% of its filled states, over all its element's atoms, and its marks are the means around their 10% and 90% points. Its count includes its share of the bonds, so a formally empty shell has one too.", "Energies are from the Fermi level, and states are counted down to −12 eV, or −17 for Al 3p. A shell may have gaps between its marks, so its centre is a mean and needn't be a level. Weight in a distant band can pull a mark far out, and the centre too.", "Densities of states are of both spins, and are converged to about 5%, except beside narrow peaks and in dips. Those at the Fermi level are averaged over about 0.1 eV, so beside a steep edge they take in its tail.", "The rest of the states lies in shells that aren't named, such as most elements' outer s, or in no orbital, as between the atoms. Most metals' empty p shells aren't projected on, so their neighbours' counts and shares take in part of that weight.", "The empty d shell of Sr is projected on for the shares, and not for the counts.", "The d shell of Sr is wide enough to take in part of the neighbours' states, so its weight at the Fermi level can be too high."], "values": {"filled_shells": {"Ag 4d": {"electrons_per_atom": 9.7, "centre_eV": -5.93, "lower_mark_eV": -6.7, "upper_mark_eV": -5.0}, "Al 3p": {"electrons_per_atom": 2.6, "centre_eV": -2.51, "lower_mark_eV": -6.5, "upper_mark_eV": -0.4}}, "states_at_the_fermi_level_per_eV_per_atom": 0.38, "mean_states_per_eV_per_atom_in_ranges_from_the_fermi_level": {"−1.5 to 0 eV": 0.47, "−0.3 to 0 eV": 0.41, "0 to 0.3 eV": 0.35, "0 to 1.5 eV": 0.34}, "shares_at_the_fermi_level_percent": {"Al 3p": 50, "Sr 4d": 31, "Ag 4d": 3, "the rest": 16}, "states_at_the_fermi_level_per_eV_per_atom_of_its_element": {"Sr 4d": 0.48, "Ag 4d": 0.052, "Al 3p": 0.38}}, "structure": {"cell": {"a": 4.332, "b": 11.698, "c": 7.474}, "sites": [["Sr", "4c", 0, 0.0505, 0.25], ["Ag", "4c", 0, 0.7742, 0.25], ["Al", "8f", 0, 0.328, 0.0627]], "relaxed_in": "r²SCAN", "starting_structure": "a calculated one from the Alexandria database"}, "ground_state": {"method": "r²SCAN", "program": "our DFT code", "energy_above_hull_meV_per_atom": 35, "magnetic_order": "none"}, "notes_on_the_results": {"notes": ["Within 1.5 eV of the Fermi level the density of states, per eV and atom and averaged over about 0.1 eV, is highest (0.58) at −1.35 eV. It stays above half of that from −2.93 to +0.38 eV, which reaches beyond those 1.5 eV. Within 1.5 eV of the Fermi level it is lowest (0.25) at +0.55 eV."]}, "run_times": {"this_property": ["Our DFT code, r²SCAN single point with density of states, 2 runs (8 atoms, 405 k-points, 2,304-point k-mesh for the density of states): 15 to 19 s each on 16 vCPUs (AMD EPYC).", "Of these, the runs added for the analysis of the shells (methods run: r²SCAN) used 5.1 vCPU-minutes.", "Of these, the runs added for the analysis of the Fermi level (methods run: r²SCAN) used 4.0 vCPU-minutes.", "A calculation may also rest on runs that weren't added for it."]}}